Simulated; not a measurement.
{"formula": "MnAlCrO4", "space_group": "Imma", "property": "surface energy and band edges", "of": {"face": "(2 1 1)", "terminations": ["2 O (out of 3 O), with O at 0.24 Å beneath it as cut", "O (out of 3 O), with Cr at 0.50 Å, 3 O at 1.04 Å and O at 1.29 Å beneath it as cut"]}, "method": {"name": "r²SCAN+U (U = 1.7 eV on Mn and 1 eV on Cr) on a slab", "program": "dft"}, "notes": ["The cut shares one plane's atoms unevenly between the two sides, and a face that ends in a whole plane can have very different values.", "The slab's two sides differ, so its energy and stress are their means, and any pair of numbers is in the order of the terminations.", "With a U, the d or f electrons at a face may have several states, and no other was sought.", "The slab is bare and stoichiometric. A learned potential (PET-OMat) chose its cut.", "The remaining notes are on the crystal's structure and ground state.", "A non-collinear magnetic order, of which none was calculated, may be lower.", "In our tests on oxides, the gap in r²SCAN with a U missed measured ones by 0.5 eV on average, and was about as often too wide as too narrow.", "r²SCAN+U can choose the wrong magnetic order, or give one to a crystal that really has none."], "caution": "Some of these results are doubtful; see the notes after them.", "structure": {"cell": {"a": 5.796, "b": 5.972, "c": 8.33}, "sites": [["Mn", "4e", 0, 0.25, 0.6295], ["Al", "4c", 0.25, 0.25, 0.25], ["Cr", "4a", 0, 0, 0], ["O", "8h", 0, 0.0374, 0.2394], ["O", "8i", 0.2263, 0.25, 0.0211]], "relaxed_in": "r²SCAN+U (U = 1.7 eV on Mn and 1 eV on Cr)", "starting_structure": "a guess, made by putting other elements into another crystal's structure, and relaxing or resizing it with learned potentials", "slab": {"atoms": 112, "thickness_A": 19.9, "surface_cell": {"a": 5.89, "b": 10.25, "gamma": 106.2}}}, "values": {"mean_surface_energy_J_per_m2": null, "ionisation_energy_eV": null, "electron_affinity_eV": null}, "ground_state": {"method": "r²SCAN+U", "program": "dft", "energy_above_hull_meV_per_atom": 0, "magnetic_order": "ferrimagnetic", "kind_of_order_is_decided_in_this_method": false}, "notes_on_the_results": {"notes": ["As cut, the slab has an electric field inside, from a polar cut or from charge that passes between its sides, and it wasn't relaxed. Another termination of this face needn't have one. Such a field tilts a slab's levels, and makes its energy depend on its thickness. So its figures are unreliable, and none is given as a value.", "The cut breaks 6.9 Al–O (1.93 Å), 6.9 Cr–O (2.00 Å) and 5.2 Mn–O (2.02 to 2.03 Å) bonds per nm², for the two new faces together.", "The remaining notes are on the crystal's structure and ground state.", "The magnetic order is undecided, since the lowest states are too close to rank with confidence.", "The gap depends on the order: in r²SCAN+U and on the same k-points, another state, with opposed spins and no net moment, has a gap that is 0.34 eV wider."], "on_the_method": {"known_error": "None applies, since it gives no value."}}, "run_times": {"this_property": ["The learned potential PET-OMat, first guess at the structure, which DFT may not use (14 atoms): 9 s on 4 vCPUs (Intel Xeon).", "The learned potential PET-OMat, screening and relaxations of candidate slabs, 4 runs (at most 96 atoms): from 74 s (1 face) to 6.5 min (12 faces) on 16 vCPUs, summing to 13 min.", "r²SCAN+U single point, 19 runs (spin-polarised): from 8 s (28 atoms, 48 k-points) to 20 min (140 atoms, 50 k-points, cell with vacuum) on 16 vCPUs, summing to 86 min.", "r²SCAN+U single point, 2 runs (14 atoms, spin-polarised): 18 s (108 k-points) and 28 s (80 k-points) on 4 vCPUs (Intel Xeon).", "r²SCAN+U relaxation in a fixed cell, 4 runs (spin-polarised, cell with vacuum): from 96 s (84 atoms, 4 k-points, 6 steps) to 3.5 min (140 atoms, 6 k-points, 5 steps) on 16 vCPUs, summing to 9.1 min.", "r²SCAN+U single point with band energies, 2 runs (140 atoms, spin-polarised, cell with vacuum): 4.3 min (9 k-points, bands at 16 k-points) and 7.2 min (8 k-points, bands at 18 k-points) on 16 vCPUs (AMD EPYC).", "r²SCAN+U single point with band energies (14 atoms, 48 k-points, bands at 1 k-point, spin-polarised): 15 s on 4 vCPUs (Intel Xeon).", "HSE06 single point with band energies (14 atoms, 48 k-points, bands at 1 k-point, spin-polarised): 13 s on 16 vCPUs (AMD EPYC).", "HSE06 single point, 2 runs (84 atoms, spin-polarised, cell with vacuum): 3.5 min (4 k-points) and 7.5 min (6 k-points) on 16 vCPUs (AMD EPYC).", "Together these used 35 vCPU-hours.", "These runs were for 5 cuts of its faces together."]}}